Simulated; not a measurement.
{"formula": "BaPd2PtIn4", "space_group": "R-3m", "property": "plasma frequency and Fermi velocity", "method": {"name": "r²SCAN", "program": "The DFT code and BoltzTraP2 26.3.1", "known_error": "In our tests on 28 metals, its plasma frequencies missed the measured ones by 13% in the median and were mostly too high, most of all in the magnets Fe and FeSn, at 1.7 and 2.6 times the measured."}, "notes": ["BoltzTraP2 interpolated the bands from 144 irreducible k-points. The sums over the Fermi surface are at 300 K, without spin–orbit coupling. The plasma frequency is Drude's, unscreened. All electrons are taken to have one mean free path λ, which isn't calculated. Correlations that make electrons heavier are left out."], "structure": {"cell": {"a": 4.579, "c": 31.072}, "sites": [["Ba", "3a", 0, 0, 0], ["Pd", "6c", 0, 0, 0.2283], ["Pt", "3b", 0, 0, 0.5], ["In", "6c", 0, 0, 0.1348], ["In", "6c", 0, 0, 0.4087]], "relaxed_in": "r²SCAN", "starting_structure": "a calculated one from the Alexandria database"}, "values": {"plasma_frequency_eV": 4.86, "rms_fermi_velocity_1e5_m_per_s": 7.77, "resistivity_times_mean_free_path_1e-16_ohm_m2": 17.3, "lowest_plasma_frequency_eV": 2.64, "highest_plasma_frequency_eV": 5.66, "resistivity_times_mean_free_path_along_best_axis_1e-16_ohm_m2": 13.1, "resistivity_times_mean_free_path_along_worst_axis_1e-16_ohm_m2": 47.5}, "ground_state": {"method": "r²SCAN", "program": "dft", "energy_above_hull_meV_per_atom": 80, "magnetic_order": "none"}, "notes_on_the_results": {"notes": ["The plasma frequency is 5.66 eV in the ab plane and 2.64 along c, with a root mean square of 4.86. On their own k-mesh, these sums have 0.35 states per eV and atom at the Fermi level.", "The resistivity times λ is 13.1 × 10⁻¹⁶ Ω m² in the ab plane and 47.5 along c, with a harmonic mean of 17.3."]}, "run_times": {"this_property": ["r²SCAN single point with band energies (8 atoms, 338 k-points, bands at 50 k-points): 51 s on 4 vCPUs (Intel Xeon).", "r²SCAN single point with band energies, 2 runs (8 atoms, 338 k-points): 13 s (bands at 144 k-points) and 13 s (bands at 320 k-points) on 16 vCPUs (AMD EPYC).", "BoltzTraP2, band interpolation and Boltzmann transport, 2 runs (8 atoms, 6 bands): 6 s (50 irreducible k-points) and 8 s (144 irreducible k-points) on 4 vCPUs (AMD EPYC).", "Together these used 11 vCPU-minutes."]}}